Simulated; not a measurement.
{"formula": "Au6Zn2Sn", "space_group": "C2/m", "property": "relaxed structure and formation energy", "method": {"name": "r²SCAN", "program": "dft", "known_error": "On alloys and other crystals with few anions or none in our tests, it missed measured formation enthalpies by 0.05 eV per atom and volumes by 1.5% on average. Its competing phases and elements may have used any of our builds. Put on one zero, their energies agreed within 0.13 meV per atom in nine of ten, but about one magnetic run in fifty ended in another state."}, "notes": ["A learned potential took the relaxation's first steps, and DFT finished it. No distortion of lower symmetry was looked for, except any that an order of spins or orbitals brings, so the crystal may be unstable against one.", "The values with spin–orbit coupling rest on a further run, with no atom moved. All the others leave it out.", "The hull is built from a list of measured and predicted phases of these elements, in the same method. Most of those were relaxed by a learned potential and then loosely by DFT, which in a few left the potential's cell as it was.", "In our tests the cohesive energies of 22 transition metals missed by 0.4 eV per atom on average, and a compound carries its elements' errors in proportion.", "The states at the Fermi level are averaged over about 0.1 eV.", "A label such as Au1 counts that element's sites, in the structure's order.", "The formation energy is relative to fcc Au, hcp Zn and grey Sn.", "Our list of phases has no other structure of this formula, so none was compared.", "r²SCAN puts grey tin, the reference for Sn, about 0.1 eV per atom too far below white tin, the metal (against the real difference in Mehl et al., arXiv:2010.07168). So a metal's formation energy can be about 0.1 eV too high for each Sn atom, as our fit to measured intermetallics also finds, with a wide scatter. That changes its energy above the hull only where elemental Sn is a competing phase."], "caution": "Some of these results are doubtful; see the notes after them.", "values": {"formation_energy_eV_per_atom": -0.082, "energy_above_hull_meV_per_atom": 73, "cohesive_energy_eV_per_atom": 3.05, "band_gap_eV": 0.0, "states_at_fermi_level_per_eV_per_atom": 0.29, "unenhanced_sommerfeld_coefficient_mJ_per_K2_per_mol_of_atoms": 0.69, "density_g_per_cm3": 14.48, "volume_Å3_per_atom": 18.24, "magnetic_order": "none", "formation_energy_with_spin_orbit_eV_per_atom": -0.083, "band_gap_with_spin_orbit_eV": 0.0, "states_at_fermi_level_with_spin_orbit_per_eV_per_atom": 0.3, "dimensions_of_bonding": 3, "is_polar": false, "nearest_neighbours_Å": {"Au–Zn": 2.67, "Au–Sn": 2.83}, "neighbours": {"Au1": "3 Zn (2 at 2.73 and 1 at 2.91 Å), 7 Au at 2.84 to 3.05 Å and 1 Sn at 2.97 Å", "Au2": "3 Zn (2 at 2.67 and 1 at 2.70 Å) and 9 Au at 2.81 to 3.25 Å", "Au3": "3 Zn (2 at 2.68 and 1 at 3.33 Å), 3 Sn (2 at 2.83 and 1 at 2.97 Å) and 4 Au (1 at 2.87 and 3 at 2.92 Å)", "Zn": "9 Au (8 at 2.67 to 2.91 and 1 at 3.33 Å) and 1 Sn at 3.21 Å", "Sn": "8 Au (4 at 2.83 and 4 at 2.97 Å) and 2 Zn at 3.21 Å"}, "lowest_mixture_of_other_formulas": [{"formula": "Au3Zn", "space_group": "Cmce", "share_of_atoms": 0.556, "formation_energy_eV_per_atom": -0.149, "structure_is_from": "the Materials Project"}, {"formula": "AuSn", "space_group": "P6_3/mmc", "share_of_atoms": 0.222, "formation_energy_eV_per_atom": -0.13, "structure_is_from": "the Materials Project"}, {"formula": "Au5Zn3", "space_group": "Ibam", "share_of_atoms": 0.222, "formation_energy_eV_per_atom": -0.192, "structure_is_from": "the Materials Project"}], "energy_above_that_mixture_meV_per_atom": 73}, "structure": {"cell": {"a": 9.077, "b": 4.23, "c": 8.568, "beta": 86.61}, "sites": [["Au", "4i", 0.0661, 0, 0.3354], ["Au", "4i", 0.3684, 0, 0.4217], ["Au", "4i", 0.3086, 0, 0.0961], ["Zn", "4i", 0.2477, 0, 0.717], ["Sn", "2a", 0, 0, 0]], "relaxed_in": "r²SCAN", "before_relaxation": {"source": "a calculated one from the Alexandria database", "space_group": "C2/m", "cell": {"a": 9.629, "b": 4.193, "c": 8.582, "beta": 108.8}, "sites": [["Au", "4i", 0.0116, 0, 0.3312], ["Au", "4i", 0.3359, 0, 0.4449], ["Au", "4i", 0.3377, 0, 0.1044], ["Zn", "4i", 0.2963, 0, 0.7533], ["Sn", "2a", 0, 0, 0]]}}, "notes_on_the_results": {"notes": ["The crystal's relaxation moved far from the starting structure.", "No lower state came from starting with parallel spins."]}, "run_times": {"relaxation_and_ground_state": ["The learned potential PET-MAD, first guess at the structure, which DFT may not use (9 atoms): 13 s on 4 vCPUs (AMD EPYC).", "r²SCAN single point, 4 runs (9 atoms): from 13 s (192 k-points, light settings) to 29 s (60 k-points, spin-polarised) on 4 vCPUs (Intel Xeon), summing to 82 s.", "r²SCAN single point (9 atoms, 576 k-points): 17 s on 16 vCPUs (Intel Xeon).", "r²SCAN relaxation, 3 runs (9 atoms): from 25 s (240 k-points, 5 steps) to 79 s (576 k-points, 10 steps) on 16 vCPUs (Intel Xeon), summing to 2.3 min.", "r²SCAN single point with band energies (9 atoms, 300 k-points, bands at 348 k-points): 13 s on 16 vCPUs (AMD EPYC).", "r²SCAN single point with density of states (9 atoms, 144 k-points, 1,152-point k-mesh for the density of states): 8 s on 16 vCPUs (AMD EPYC).", "r²SCAN+SOC single point with density of states (9 atoms, 144 k-points, 1,152-point k-mesh for the density of states): 66 s on 16 vCPUs (Intel Xeon).", "Together these used 71 vCPU-minutes."]}}